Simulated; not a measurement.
{"material": "amorphous Sc₀.₆Si₀.₄O₁.₀₃N₀.₄₄ on SiGe₃", "family": "amorphous insulators on silicon, germanium and other cubic channels", "design": {"channel": "SiGe3", "host": "Sc", "guest": "Si", "share": 0.4, "nitrogen": 0.3}, "what": "one periodic stack of amorphous Sc₀.₆Si₀.₄O₁.₀₃N₀.₄₄ and SiGe₃(001), with two interfaces", "formula": "Sc33Ge64N29O66Si46", "method": "A stack is periodic, with two abrupt interfaces on SiGe₃(001), and has no native oxide, interlayer, hydrogen or fixed charge. The insulator has just enough extra anions to take the electrons of the faces' cut bonds. The channel is an unstrained, ordered cell of eight atoms, and not a random alloy. The insulator was melted and quenched between the faces by the learned potential PET-MAD, with every mass set to 25 u, under restraints that keep the channel whole, its back bonds free of anions, the anions apart and the film unpolarised. Then r²SCAN relaxed it for up to about eight steps at one k-point, with the channel's inner planes held, and lined up the two sides by the potentials at their atoms. The insulator's edges are medians over 6 cells of the glass alone, which PET-MAD quenched and r²SCAN relaxed. They are from PBE0 with 1/ε∞ of exact exchange, in one snapshot of PET-MAD's zero-point and 300 K vibrations. The channel's edges are HSE06's at r²SCAN's lattice, with the valence edge raised as spin–orbit coupling raises r²SCAN's. The code is our DFT code, but for the channel's lattice and spin–orbit shift and the glass's ε∞, which are VASP's.", "check_against_measurements": {"summary": "This method failed its check, against internal photoemission from one group on 12 channels and photoemission from seven groups on silicon. Between channels, a change in the insulator's conduction edge over the channel's valence edge was 0.68 eV off (root mean square), where 0.5 was allowed and predicting no change gives 0.70. A change of insulator was 0.69 eV off for electrons, against 0.64, and 0.87 for holes, against 0.92. Without silica, both were about twice as far off as predicting no change. Against internal photoemission, the conduction edges of insulators other than silica lay 0.5 eV too low on silicon, on average, and 0.5 eV too high on germanium. Barriers for holes were 0.7 eV too high on average, and Al₂O₃'s and HfO₂'s on silicon 0.9 to 2.3 eV too high. Nine of the alloy channels weren't compared, SiGe among them. The channel's gap, which the barrier for electrons subtracts, is unchecked, as are the density, the permittivity and the bonds.", "properties": {}}, "caveats": ["The potential feels no long-range field, and it sets where the ions near the interface end up, and so the interface's dipole. Melting eight pairs again in r²SCAN moved their mean barriers by up to 0.7 eV, and the standard errors leave that out.", "A stack has a gap if r²SCAN gives it over 0.3 eV at its one k-point. The others are averaged in, and the mean is unsound if they are the majority.", "By our own rule, a cell is partly crystallised if its cations' strongest Bragg peak is over half a perfect crystal's. Glassy ones have 0.15 to 0.4 of it, and some lie between.", "The hybrid's gaps of these glasses can miss those of real films by about 2 eV either way. Silica's is 9.9 eV against a measured 8.9 (Afanas'ev and Stesmans, 2000)."], "this_stack": {"electron_barrier_ev": 2.125, "hole_barrier_ev": 2.344, "r2scan_gap_at_one_k_point_ev": 0.82}, "mean_of_all_stacks": {"electron_barrier_ev": 2.571, "hole_barrier_ev": 1.9, "percent_with_a_gap": 70.0}, "partly_crystallised": false, "strongest_bragg_peak_of_the_cations": 0.177, "mean_atom_of_the_channel_faces": {"bonds_to_insulator_anions": 1.938, "bonds_to_insulator_cations": 0.0, "bonds_along_the_face": 0.0, "share_with_under_four_bonds": 0.062}, "largest_force_left_ev_angstrom": 0.132, "quench_ps": 14.4, "structure_from_learned_potential": {"lattice_angstrom": [[11.229, 0.0, 0.0], [0.0, 11.229, 0.0], [0.0, 0.0, 30.763]], "sites_fractional": [["Ge", 0.9931, 0.0036, 0.4576], ["Ge", 0.3005, 0.2756, 0.4531], ["Ge", 0.0413, 0.5065, 0.4534], ["Ge", 0.245, 0.7299, 0.4627], ["Ge", 0.5366, 0.0043, 0.4617], ["Ge", 0.7319, 0.2438, 0.4603], ["Ge", 0.4915, 0.4859, 0.4501], ["Ge", 0.6983, 0.7114, 0.4586], ["Ge", 0.3898, 0.1135, 0.4125], ["Ge", 0.3707, 0.6238, 0.409], ["Ge", 0.8698, 0.1295, 0.4115], ["Ge", 0.8725, 0.6199, 0.4172], ["Si", 0.1468, 0.3717, 0.4067], ["Si", 0.134, 0.8772, 0.4165], ["Si", 0.6285, 0.3725, 0.4082], ["Si", 0.6313, 0.8709, 0.4105], ["Si", 0.252, 0.9971, 0.3683], ["Si", 0.2523, 0.5024, 0.3627], ["Si", 0.7511, 0.9986, 0.3661], ["Si", 0.754, 0.4987, 0.3668], ["Ge", 0.003, 0.2527, 0.3664], ["Ge", 0.0013, 0.7534, 0.37], ["Ge", 0.5037, 0.2467, 0.365], ["Ge", 0.4995, 0.7533, 0.3658], ["Ge", 0.1264, 0.1236, 0.3194], ["Ge", 0.3736, 0.3764, 0.3194], ["Ge", 0.1264, 0.6236, 0.3194], ["Ge", 0.3736, 0.8764, 0.3194], ["Ge", 0.6264, 0.1236, 0.3194], ["Ge", 0.8736, 0.3764, 0.3194], ["Ge", 0.6264, 0.6236, 0.3194], ["Ge", 0.8736, 0.8764, 0.3194], ["Ge", 0.0014, 0.9986, 0.2727], ["Ge", 0.2486, 0.2514, 0.2727], ["Ge", 0.0014, 0.4986, 0.2727], ["Ge", 0.2486, 0.7514, 0.2727], ["Ge", 0.5014, 0.9986, 0.2727], ["Ge", 0.7486, 0.2514, 0.2727], ["Ge", 0.5014, 0.4986, 0.2727], ["Ge", 0.7486, 0.7514, 0.2727], ["Ge", 0.3736, 0.1236, 0.2271], ["Ge", 0.3736, 0.6236, 0.2271], ["Ge", 0.8736, 0.1236, 0.2271], ["Ge", 0.8736, 0.6236, 0.2271], ["Si", 0.1264, 0.3764, 0.2271], ["Si", 0.1264, 0.8764, 0.2271], ["Si", 0.6264, 0.3764, 0.2271], ["Si", 0.6264, 0.8764, 0.2271], ["Si", 0.2486, 0.9986, 0.1825], ["Si", 0.2486, 0.4986, 0.1825], ["Si", 0.7486, 0.9986, 0.1825], ["Si", 0.7486, 0.4986, 0.1825], ["Ge", 0.0014, 0.2514, 0.1825], ["Ge", 0.0014, 0.7514, 0.1825], ["Ge", 0.5014, 0.2514, 0.1825], ["Ge", 0.5014, 0.7514, 0.1825], ["Ge", 0.1264, 0.1236, 0.1369], ["Ge", 0.3736, 0.3764, 0.1369], ["Ge", 0.1264, 0.6236, 0.1369], ["Ge", 0.3736, 0.8764, 0.1369], ["Ge", 0.6264, 0.1236, 0.1369], ["Ge", 0.8736, 0.3764, 0.1369], ["Ge", 0.6264, 0.6236, 0.1369], ["Ge", 0.8736, 0.8764, 0.1369], ["Ge", 0.9978, 0.0077, 0.0891], ["Ge", 0.2544, 0.2446, 0.0858], ["Ge", 0.9975, 0.5045, 0.0882], ["Ge", 0.2371, 0.7602, 0.0919], ["Ge", 0.4995, 0.0021, 0.0884], ["Ge", 0.7497, 0.2559, 0.0886], ["Ge", 0.5081, 0.493, 0.0885], ["Ge", 0.7442, 0.7517, 0.0873], ["Ge", 0.3895, 0.1227, 0.0346], ["Ge", 0.3716, 0.6302, 0.0531], ["Ge", 0.8686, 0.1282, 0.0414], ["Ge", 0.8738, 0.6334, 0.0391], ["Si", 0.1176, 0.3697, 0.0444], ["Si", 0.1212, 0.8876, 0.0434], ["Si", 0.6452, 0.3853, 0.038], ["Si", 0.6186, 0.8787, 0.0417], ["Si", 0.2675, 0.9708, 0.9957], ["Si", 0.2268, 0.5238, 0.0154], ["Si", 0.7499, 0.9952, 0.9975], ["Si", 0.7752, 0.5024, 0.9881], ["Ge", 0.971, 0.2803, 0.9922], ["Ge", 0.9642, 0.8002, 0.995], ["Ge", 0.5714, 0.2243, 0.9904], ["Ge", 0.4583, 0.7671, 0.0009], ["N", 0.1932, 0.5798, 0.9678], ["Sc", 0.1284, 0.1897, 0.807], ["O", 0.9281, 0.4045, 0.6729], ["Si", 0.6655, 0.9906, 0.7298], ["N", 0.7352, 0.5733, 0.9408], ["Si", 0.1233, 0.8864, 0.8316], ["N", 0.3766, 0.3277, 0.6305], ["O", 0.5198, 0.977, 0.8601], ["O", 0.0036, 0.2159, 0.5862], ["O", 0.1458, 0.6069, 0.4807], ["O", 0.8481, 0.0699, 0.623], ["Si", 0.2799, 0.7115, 0.7855], ["N", 0.3861, 0.071, 0.6531], ["Sc", 0.5094, 0.9208, 0.6441], ["N", 0.7996, 0.291, 0.5121], ["Sc", 0.3492, 0.7041, 0.5709], ["N", 0.5953, 0.5928, 0.4775], ["Sc", 0.1692, 0.5009, 0.5444], ["N", 0.552, 0.2957, 0.934], ["Sc", 0.3645, 0.0485, 0.7209], ["O", 0.9636, 0.57, 0.8261], ["Sc", 0.9832, 0.2621, 0.5234], ["Sc", 0.5613, 0.0888, 0.8037], ["Sc", 0.1591, 0.3047, 0.6213], ["Si", 0.4596, 0.2036, 0.6448], ["O", 0.7311, 0.9609, 0.8849], ["O", 0.5943, 0.7748, 0.9034], ["Sc", 0.2502, 0.9612, 0.6278], ["Sc", 0.635, 0.5981, 0.5405], ["Sc", 0.8641, 0.5629, 0.8862], ["Sc", 0.2735, 0.4799, 0.7485], ["O", 0.6349, 0.3657, 0.7441], ["N", 0.4269, 0.4614, 0.7109], ["N", 0.3237, 0.583, 0.6393], ["O", 0.6606, 0.2135, 0.8498], ["O", 0.0395, 0.42, 0.5029], ["O", 0.0063, 0.0858, 0.5084], ["Sc", 0.7708, 0.4518, 0.7044], ["O", 0.5543, 0.5559, 0.8854], ["O", 0.9639, 0.6744, 0.6163], ["N", 0.8456, 0.8981, 0.9724], ["Sc", 0.0477, 0.3597, 0.7163], ["Si", 0.752, 0.9633, 0.6298], ["O", 0.2867, 0.6705, 0.7346], ["O", 0.2297, 0.3132, 0.5578], ["O", 0.8752, 0.4021, 0.973], ["Si", 0.0698, 0.1134, 0.718], ["O", 0.6024, 0.4108, 0.5512], ["N", 0.6638, 0.0962, 0.9685], ["O", 0.7988, 0.3441, 0.5983], ["Sc", 0.417, 0.5809, 0.844], ["O", 0.83, 0.7243, 0.8692], ["O", 0.3132, 0.3734, 0.9428], ["O", 0.301, 0.5948, 0.8964], ["Si", 0.3468, 0.4476, 0.6641], ["N", 0.4604, 0.4369, 0.7987], ["O", 0.523, 0.7863, 0.6908], ["N", 0.1668, 0.8036, 0.7889], ["Sc", 0.4212, 0.3715, 0.5564], ["O", 0.406, 0.3497, 0.8685], ["Si", 0.1013, 0.1025, 0.9233], ["Si", 0.6043, 0.6408, 0.9255], ["N", 0.1774, 0.1796, 0.8819], ["O", 0.0216, 0.9802, 0.7137], ["N", 0.2317, 0.3436, 0.7975], ["O", 0.2056, 0.1223, 0.7361], ["O", 0.2695, 0.9001, 0.6961], ["O", 0.4093, 0.1775, 0.5442], ["Si", 0.3734, 0.3142, 0.8149], ["O", 0.1613, 0.6722, 0.5774], ["O", 0.2178, 0.1797, 0.4918], ["Sc", 0.6072, 0.109, 0.9044], ["Sc", 0.5667, 0.7771, 0.7563], ["Sc", 0.9971, 0.0353, 0.5756], ["O", 0.7987, 0.5219, 0.5523], ["Si", 0.862, 0.8406, 0.5203], ["O", 0.7427, 0.2765, 0.6827], ["N", 0.026, 0.2299, 0.9396], ["N", 0.6949, 0.1297, 0.7529], ["O", 0.6563, 0.8158, 0.8195], ["Sc", 0.8813, 0.236, 0.6401], ["O", 0.6286, 0.1337, 0.4831], ["O", 0.9727, 0.7552, 0.5358], ["O", 0.5672, 0.1876, 0.6098], ["O", 0.0792, 0.8853, 0.6006], ["O", 0.9764, 0.8771, 0.833], ["O", 0.6068, 0.593, 0.7514], ["O", 0.1731, 0.0192, 0.8198], ["Sc", 0.1177, 0.4659, 0.8292], ["Si", 0.9436, 0.5525, 0.7745], ["N", 0.7237, 0.7733, 0.5182], ["O", 0.2026, 0.083, 0.5755], ["O", 0.7707, 0.4324, 0.855], ["Si", 0.0727, 0.2945, 0.8908], ["N", 0.3642, 0.8346, 0.6187], ["O", 0.0549, 0.1956, 0.6729], ["O", 0.0292, 0.7668, 0.9411], ["Sc", 0.8972, 0.8787, 0.9051], ["O", 0.0638, 0.7067, 0.6884], ["Sc", 0.1399, 0.5805, 0.6446], ["O", 0.1916, 0.0433, 0.9587], ["N", 0.5222, 0.9698, 0.75], ["N", 0.3997, 0.1648, 0.8107], ["Sc", 0.8288, 0.3022, 0.8169], ["O", 0.8637, 0.433, 0.763], ["O", 0.2521, 0.5837, 0.8105], ["O", 0.8853, 0.672, 0.7543], ["O", 0.858, 0.948, 0.5537], ["N", 0.9948, 0.2976, 0.8416], ["N", 0.6387, 0.9423, 0.5919], ["O", 0.6702, 0.0011, 0.6749], ["O", 0.4176, 0.7317, 0.8032], ["N", 0.3338, 0.847, 0.9724], ["Sc", 0.3629, 0.7292, 0.6762], ["Si", 0.2651, 0.1752, 0.5421], ["Si", 0.5288, 0.4711, 0.7504], ["Sc", 0.8831, 0.7234, 0.6791], ["O", 0.3065, 0.7731, 0.5114], ["Si", 0.4056, 0.284, 0.9172], ["Si", 0.6057, 0.8514, 0.5472], ["O", 0.787, 0.5809, 0.6626], ["O", 0.5364, 0.7304, 0.5646], ["O", 0.2042, 0.8548, 0.8752], ["O", 0.0042, 0.2035, 0.7538], ["Si", 0.7462, 0.3828, 0.5511], ["N", 0.0741, 0.4544, 0.6007], ["O", 0.4064, 0.1389, 0.9115], ["O", 0.8189, 0.8458, 0.6442], ["Sc", 0.5741, 0.1026, 0.5524], ["Si", 0.6449, 0.2348, 0.7184], ["Sc", 0.61, 0.3809, 0.876], ["Si", 0.6262, 0.8728, 0.8668], ["O", 0.89, 0.8846, 0.4709], ["O", 0.3483, 0.5292, 0.551], ["Si", 0.0426, 0.7538, 0.5823], ["O", 0.5142, 0.2124, 0.6966], ["O", 0.0739, 0.5069, 0.7577], ["N", 0.4015, 0.3767, 0.4822], ["Si", 0.2322, 0.4905, 0.9254], ["N", 0.5269, 0.9481, 0.5166], ["O", 0.0101, 0.0065, 0.9055], ["O", 0.5122, 0.6502, 0.9657], ["Sc", 0.8368, 0.7902, 0.806], ["Sc", 0.2132, 0.7503, 0.9299], ["N", 0.1159, 0.4397, 0.8957], ["Sc", 0.319, 0.0567, 0.8609], ["O", 0.742, 0.8711, 0.7444], ["Sc", 0.1254, 0.8369, 0.7244], ["Sc", 0.8949, 0.5057, 0.6117], ["N", 0.1983, 0.4185, 0.6848]]}, "structure_after_r2scan": {"lattice_angstrom": [[11.229, 0.0, 0.0], [0.0, 11.229, 0.0], [0.0, 0.0, 30.763]], "sites_fractional": [["Ge", 0.9834, 0.0036, 0.4574], ["Ge", 0.2919, 0.2739, 0.4521], ["Ge", 0.0305, 0.5055, 0.452], ["Ge", 0.2308, 0.7283, 0.4606], ["Ge", 0.5262, 0.0031, 0.4578], ["Ge", 0.721, 0.2433, 0.4599], ["Ge", 0.4832, 0.4826, 0.4492], ["Ge", 0.6889, 0.707, 0.4568], ["Ge", 0.3823, 0.1148, 0.4112], ["Ge", 0.363, 0.623, 0.4093], ["Ge", 0.8635, 0.131, 0.4117], ["Ge", 0.8651, 0.6189, 0.4169], ["Si", 0.1407, 0.3735, 0.4066], ["Si", 0.1265, 0.8794, 0.4163], ["Si", 0.6218, 0.3726, 0.4077], ["Si", 0.6265, 0.8689, 0.4092], ["Si", 0.2486, 0.9958, 0.3673], ["Si", 0.2495, 0.5008, 0.3621], ["Si", 0.749, 0.9968, 0.3654], ["Si", 0.7504, 0.4962, 0.3661], ["Ge", 0.0007, 0.2513, 0.366], ["Ge", 0.9976, 0.7518, 0.3697], ["Ge", 0.5014, 0.2448, 0.3642], ["Ge", 0.4952, 0.7499, 0.3652], ["Ge", 0.1264, 0.1236, 0.3194], ["Ge", 0.3736, 0.3764, 0.3194], ["Ge", 0.1264, 0.6236, 0.3194], ["Ge", 0.3736, 0.8764, 0.3194], ["Ge", 0.6264, 0.1236, 0.3194], ["Ge", 0.8736, 0.3764, 0.3194], ["Ge", 0.6264, 0.6236, 0.3194], ["Ge", 0.8736, 0.8764, 0.3194], ["Ge", 0.0014, 0.9986, 0.2727], ["Ge", 0.2486, 0.2514, 0.2727], ["Ge", 0.0014, 0.4986, 0.2727], ["Ge", 0.2486, 0.7514, 0.2727], ["Ge", 0.5014, 0.9986, 0.2727], ["Ge", 0.7486, 0.2514, 0.2727], ["Ge", 0.5014, 0.4986, 0.2727], ["Ge", 0.7486, 0.7514, 0.2727], ["Ge", 0.3736, 0.1236, 0.2271], ["Ge", 0.3736, 0.6236, 0.2271], ["Ge", 0.8736, 0.1236, 0.2271], ["Ge", 0.8736, 0.6236, 0.2271], ["Si", 0.1264, 0.3764, 0.2271], ["Si", 0.1264, 0.8764, 0.2271], ["Si", 0.6264, 0.3764, 0.2271], ["Si", 0.6264, 0.8764, 0.2271], ["Si", 0.2486, 0.9986, 0.1825], ["Si", 0.2486, 0.4986, 0.1825], ["Si", 0.7486, 0.9986, 0.1825], ["Si", 0.7486, 0.4986, 0.1825], ["Ge", 0.0014, 0.2514, 0.1825], ["Ge", 0.0014, 0.7514, 0.1825], ["Ge", 0.5014, 0.2514, 0.1825], ["Ge", 0.5014, 0.7514, 0.1825], ["Ge", 0.1264, 0.1236, 0.1369], ["Ge", 0.3736, 0.3764, 0.1369], ["Ge", 0.1264, 0.6236, 0.1369], ["Ge", 0.3736, 0.8764, 0.1369], ["Ge", 0.6264, 0.1236, 0.1369], ["Ge", 0.8736, 0.3764, 0.1369], ["Ge", 0.6264, 0.6236, 0.1369], ["Ge", 0.8736, 0.8764, 0.1369], ["Ge", 0.9978, 0.0083, 0.0902], ["Ge", 0.2538, 0.245, 0.0868], ["Ge", 0.9963, 0.5056, 0.0887], ["Ge", 0.2386, 0.7587, 0.0926], ["Ge", 0.4993, 0.0014, 0.0893], ["Ge", 0.7502, 0.2553, 0.0901], ["Ge", 0.5068, 0.4932, 0.0899], ["Ge", 0.7443, 0.751, 0.0879], ["Ge", 0.3871, 0.1217, 0.0363], ["Ge", 0.3751, 0.6312, 0.0531], ["Ge", 0.8681, 0.1283, 0.0426], ["Ge", 0.8716, 0.6324, 0.0386], ["Si", 0.1183, 0.3716, 0.0448], ["Si", 0.1239, 0.8893, 0.0453], ["Si", 0.639, 0.3795, 0.0404], ["Si", 0.6196, 0.8789, 0.0429], ["Si", 0.2679, 0.9728, 0.9978], ["Si", 0.2289, 0.5262, 0.0165], ["Si", 0.7495, 0.9954, 0.9991], ["Si", 0.7681, 0.4938, 0.9912], ["Ge", 0.9705, 0.2808, 0.9947], ["Ge", 0.9698, 0.8018, 0.9985], ["Ge", 0.5657, 0.2175, 0.9937], ["Ge", 0.4597, 0.7703, 0.0017], ["N", 0.1969, 0.5823, 0.9688], ["Sc", 0.1154, 0.1904, 0.8104], ["O", 0.9101, 0.4006, 0.6741], ["Si", 0.6472, 0.9724, 0.7222], ["N", 0.7209, 0.5503, 0.9416], ["Si", 0.1342, 0.8842, 0.833], ["N", 0.3577, 0.3152, 0.6285], ["O", 0.5358, 0.9716, 0.8592], ["O", 0.986, 0.2122, 0.5866], ["O", 0.1324, 0.6066, 0.4792], ["O", 0.8327, 0.0643, 0.622], ["Si", 0.2825, 0.7052, 0.7835], ["N", 0.3776, 0.0552, 0.6466], ["Sc", 0.4952, 0.9017, 0.6361], ["N", 0.7818, 0.2887, 0.5132], ["Sc", 0.3314, 0.6968, 0.5667], ["N", 0.5872, 0.5897, 0.4764], ["Sc", 0.1484, 0.4964, 0.5446], ["N", 0.5432, 0.2972, 0.94], ["Sc", 0.3538, 0.0316, 0.7139], ["O", 0.9551, 0.5743, 0.827], ["Sc", 0.9655, 0.2622, 0.5244], ["Sc", 0.548, 0.0608, 0.7981], ["Sc", 0.1398, 0.296, 0.6197], ["Si", 0.446, 0.1926, 0.6408], ["O", 0.7429, 0.9642, 0.8891], ["O", 0.6122, 0.7745, 0.9042], ["Sc", 0.2329, 0.9519, 0.6243], ["Sc", 0.6224, 0.5976, 0.5396], ["Sc", 0.8855, 0.548, 0.897], ["Sc", 0.2631, 0.4683, 0.7487], ["O", 0.6155, 0.3422, 0.7453], ["N", 0.4115, 0.4452, 0.7084], ["N", 0.3024, 0.5701, 0.6383], ["O", 0.6778, 0.2318, 0.8601], ["O", 0.0219, 0.4182, 0.5012], ["O", 0.9918, 0.0878, 0.508], ["Sc", 0.7502, 0.448, 0.7074], ["O", 0.5505, 0.5595, 0.8849], ["O", 0.9508, 0.6679, 0.6176], ["N", 0.8507, 0.8991, 0.976], ["Sc", 0.0317, 0.3499, 0.7153], ["Si", 0.7364, 0.9567, 0.6245], ["O", 0.2762, 0.66, 0.7331], ["O", 0.2087, 0.3079, 0.5553], ["O", 0.8739, 0.4011, 0.974], ["Si", 0.0622, 0.1056, 0.7179], ["O", 0.5852, 0.4132, 0.5513], ["N", 0.661, 0.0946, 0.9698], ["O", 0.7806, 0.3419, 0.5991], ["Sc", 0.4116, 0.5662, 0.8427], ["O", 0.8487, 0.7123, 0.8832], ["O", 0.3022, 0.3706, 0.9406], ["O", 0.2913, 0.5879, 0.8945], ["Si", 0.328, 0.4346, 0.6625], ["N", 0.4428, 0.4338, 0.7947], ["O", 0.5076, 0.767, 0.6844], ["N", 0.1801, 0.8091, 0.7886], ["Sc", 0.4048, 0.3661, 0.5545], ["O", 0.4132, 0.3518, 0.8687], ["Si", 0.1034, 0.1056, 0.9257], ["Si", 0.6036, 0.6412, 0.9252], ["N", 0.1748, 0.1854, 0.8842], ["O", 0.0106, 0.9729, 0.7164], ["N", 0.2263, 0.3387, 0.8026], ["O", 0.2026, 0.1121, 0.7301], ["O", 0.2524, 0.888, 0.6912], ["O", 0.3908, 0.1734, 0.5426], ["Si", 0.3721, 0.3088, 0.8166], ["O", 0.1442, 0.6663, 0.5763], ["O", 0.2069, 0.1749, 0.4889], ["Sc", 0.6111, 0.1116, 0.9044], ["Sc", 0.5651, 0.7539, 0.7461], ["Sc", 0.9819, 0.0321, 0.5749], ["O", 0.783, 0.5201, 0.5536], ["Si", 0.8494, 0.837, 0.519], ["O", 0.7264, 0.2709, 0.6824], ["N", 0.0216, 0.2284, 0.942], ["N", 0.6784, 0.1061, 0.748], ["O", 0.6893, 0.8159, 0.8219], ["Sc", 0.8631, 0.2309, 0.64], ["O", 0.616, 0.1317, 0.4802], ["O", 0.9537, 0.7473, 0.5363], ["O", 0.5542, 0.187, 0.6057], ["O", 0.0618, 0.8794, 0.5994], ["O", 0.9906, 0.8595, 0.8383], ["O", 0.6058, 0.5663, 0.7431], ["O", 0.1671, 0.0221, 0.8217], ["Sc", 0.1143, 0.4675, 0.8306], ["Si", 0.9316, 0.5422, 0.7755], ["N", 0.7106, 0.7723, 0.5153], ["O", 0.1834, 0.0791, 0.5734], ["O", 0.7826, 0.4427, 0.8624], ["Si", 0.0651, 0.296, 0.8935], ["N", 0.3437, 0.8228, 0.6149], ["O", 0.0363, 0.1874, 0.6731], ["O", 0.0401, 0.7723, 0.9451], ["Sc", 0.9051, 0.8799, 0.9103], ["O", 0.0434, 0.7017, 0.6906], ["Sc", 0.1187, 0.5714, 0.646], ["O", 0.195, 0.0486, 0.961], ["N", 0.5071, 0.9467, 0.7459], ["N", 0.4026, 0.16, 0.813], ["Sc", 0.8182, 0.3073, 0.8242], ["O", 0.8448, 0.427, 0.7666], ["O", 0.2445, 0.5822, 0.8098], ["O", 0.8767, 0.6644, 0.7568], ["O", 0.8445, 0.9457, 0.5519], ["N", 0.9887, 0.2977, 0.8445], ["N", 0.624, 0.9402, 0.5862], ["O", 0.6468, 0.9924, 0.6682], ["O", 0.4237, 0.7118, 0.7988], ["N", 0.3353, 0.8508, 0.974], ["Sc", 0.3432, 0.7185, 0.6727], ["Si", 0.2469, 0.1706, 0.5397], ["Si", 0.5149, 0.4526, 0.7469], ["Sc", 0.8585, 0.7296, 0.6824], ["O", 0.2924, 0.7711, 0.5092], ["Si", 0.4038, 0.286, 0.9173], ["Si", 0.5908, 0.8498, 0.542], ["O", 0.7733, 0.5798, 0.6665], ["O", 0.5205, 0.7314, 0.5615], ["O", 0.2204, 0.8599, 0.8759], ["O", 0.004, 0.1967, 0.755], ["Si", 0.7284, 0.3817, 0.552], ["N", 0.0549, 0.4473, 0.601], ["O", 0.407, 0.141, 0.9105], ["O", 0.7993, 0.8363, 0.6382], ["Sc", 0.5573, 0.1006, 0.5487], ["Si", 0.6296, 0.2181, 0.7161], ["Sc", 0.6324, 0.396, 0.8929], ["Si", 0.6457, 0.8735, 0.8676], ["O", 0.8852, 0.8808, 0.4703], ["O", 0.3284, 0.522, 0.5489], ["Si", 0.0247, 0.7466, 0.5824], ["O", 0.4993, 0.1964, 0.6932], ["O", 0.0611, 0.4899, 0.7606], ["N", 0.397, 0.3703, 0.4813], ["Si", 0.2224, 0.4907, 0.926], ["N", 0.5101, 0.9456, 0.5121], ["O", 0.019, 0.0063, 0.9066], ["O", 0.5083, 0.6569, 0.964], ["Sc", 0.861, 0.7507, 0.8199], ["Sc", 0.2187, 0.7522, 0.9315], ["N", 0.096, 0.4461, 0.8992], ["Sc", 0.3136, 0.0586, 0.8627], ["O", 0.7196, 0.8459, 0.7292], ["Sc", 0.1142, 0.8294, 0.7251], ["Sc", 0.8747, 0.5041, 0.6142], ["N", 0.1815, 0.4085, 0.6847]]}, "definitions": "The barrier for holes is the channel's valence edge less the insulator's, and that for electrons is the insulator's conduction edge less the channel's. By our own rule, the glass's valence edge passes over one filled level for every 20 anions, which in oxides usually puts it 0.2 to 0.7 eV under the highest, and with nitrogen can put it further. Its conduction edge passes over up to as many empty levels that are spread over fewer than ten atoms.", "run_times": ["r²SCAN and HSE06 on the channel's crystal in our DFT code (8 atoms): 227 s on 16 vCPUs (AMD EPYC).", "melt, quench and vibrations of the glass with PET-MAD, 6 runs (112 atoms): 1,580 to 2,376 s each on 4 vCPUs (AMD EPYC, Intel Xeon).", "r²SCAN relaxation of the glass in our DFT code, 6 runs (112 atoms): 109 to 357 s each on 16 vCPUs (AMD EPYC, Intel Xeon).", "levels of the glass in our DFT code, once with HSE06 and twice with dielectric-dependent PBE0, 6 runs (112 atoms): 243 to 431 s each on 16 vCPUs (AMD EPYC, Intel Xeon).", "melt and quench of the insulator on the channel with PET-MAD, 10 runs (238 atoms): 592 to 5,732 s each on 16 vCPUs (AMD EPYC, Intel Xeon).", "r²SCAN relaxation of the stack in our DFT code, 10 runs (238 atoms): 177 to 465 s each on 16 vCPUs (AMD EPYC, Intel Xeon)."]}